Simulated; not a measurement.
{"formula": "Y2ScInS6", "space_group": "R3", "property": "point defect", "of": {"defect": "Sm on Y's site", "site": ["Y", "3a", 0, 0, 0.4954]}, "method": {"name": "r²SCAN supercell at one k-point, searched from several starting structures in PBEsol, corrected for its size, and set against HSE06's band edges, with the 4f electrons of Sm held in the core, as many as Sm³⁺ has", "program": "VASP 6.6.1, with our DFT code for the band edges and the permittivity, and pydefect 0.10.1 for the correction", "known_error": "This sort of defect wasn't checked systematically, but donors' levels deeper than 0.1 eV were 0.4 eV from measured ones on average, and anion vacancies' 0.6 eV; any level at which the 4f shell of Sm gains or loses an electron is missing, and so is any charge that needs one; formation energies were 0.5 eV off for Schottky and Frenkel pairs, nearly all in halides, and a like calculation of neutral oxygen vacancies was 0.8 eV off."}, "notes": ["The 4f electrons of Sm are held in the core, so any band edge, level or trapping that they would bring is left out.", "The remaining notes are on the crystal's structure and ground state.", "The gap in r²SCAN is typically 20 to 30% too narrow, by our tests."], "caution": "Some of these results are doubtful; see the notes after them.", "structure": {"cell": {"a": 6.731, "c": 17.961}, "sites": [["Y", "3a", 0, 0, 0], ["Y", "3a", 0, 0, 0.4954], ["Sc", "3a", 0, 0, 0.6978], ["In", "3a", 0, 0, 0.2024], ["S", "9b", 0.0415, 0.348, 0.7683], ["S", "9b", 0.0427, 0.684, 0.2684]], "relaxed_in": "r²SCAN", "starting_structure": "a calculated one from the Alexandria database"}, "values": {"host_band_gap_eV": 2.65, "stable_charges": [2, 0], "transition_levels": [{"charges": "+2/0", "above_valence_band_eV": 0.31, "below_conduction_band_eV": 2.34}], "formation_energy_with_fermi_level_at_valence_band_top_eV": {"+2": -0.4, "0": 0.22, "-2": 5.98}, "formation_energy_with_fermi_level_in_mid_gap_eV": 0.22, "growth_for_these_energies": {"favours_the_defect": "most", "chemical_potentials_from_elements_at_0_K_eV": {"Sm": -5.91, "Y": -5.87}, "in_equilibrium_with": ["the phases into which the crystal would decompose, in its place", "solid In₂S₃ from the Materials Project", "solid Y₂S₃ (structure by analogy)", "solid Sm₃InS₆ from the Materials Project"]}}, "ground_state": {"method": "r²SCAN", "program": "our DFT code", "energy_above_hull_meV_per_atom": 52, "magnetic_order": "none"}, "notes_on_the_results": {"notes": ["Charges from +2 to −2 were calculated, in a supercell of 50 atoms whose images lie 9.8 Å apart. There, at one mean-value k-point, away from Γ, VASP relaxed 18 defect structures with PBEsol, and then, with r²SCAN, the best at each charge that the defect held. A relaxation stops, often at its first step in the second functional, once it is predicted to gain under 4 meV more in the first or 8 meV in the second, and that gain is counted. One that runs out of steps may have up to 50 meV left. The size correction (after Kumagai and Oba) uses a static permittivity of 18 to 20 by axis. Of two sites it is on the one that is lowest at a charge of 0, by 0.01 eV in PBEsol. Its other charges were started only there, and on another site its levels may differ.", "Aligned by the mean electrostatic potential, HSE06's valence-band top lies 0.36 eV below r²SCAN's, and its conduction-band bottom 0.22 eV above r²SCAN's, whose gap is 2.06 eV with the supercell's settings. Unless it is said below, a deep level stays put while those edges move, so its depth changes by that edge's shift.", "The level (+2/0) takes more than one electron at once (negative U), and there the charge +1 lies 0.19 eV higher with its hole self-trapped (and its self-interaction taken out). No negative state was found to be stable in the gap (though the crossing (0/−2) lies only 0.24 eV inside the conduction band).", "At a charge of 0, it has 6 S at 2.73 to 2.85 Å, where Y had 6 S at 2.70 to 2.78 Å. At a charge of +2, it has 6 S at 2.64 to 2.95 Å, where Y had 6 S at 2.70 to 2.78 Å, and lies 0.4 Å off the site, and one S atom has moved 1.1 Å off its site, and two S have formed a bond of 2.09 Å.", "The competing phases have Sm only as trivalent, so a real phase with another valence could raise the defect's least cost. These energies put the crystal 52 meV per atom above its competing phases of other formulas, so it is taken as level with them, which narrows the chemical potentials' range or fixes them.", "These further numbers aren't settled. The distortion that traps the hole costs 0.96 eV, so that its light would peak at 1.57 eV.", "With the Fermi level at the valence-band top, the formation energy is 0.10 eV at a charge of +1. By these runs that charge is never stable.", "With the Fermi level less than 0.20 eV above the valence-band top its energy is below zero, so it would form until it had pushed the Fermi level back. No growth is in equilibrium with so unstable a crystal. Its own atoms' chemical potentials are on average 0.05 eV higher than those that are used, and one element's may be many times that, which would shift the formation energies, but not the levels.", "At a charge of −2, where it isn't stable, the last carriers may be the band's own, which only so small a cell holds near the defect. The level (+2/0) lies inside r²SCAN's own valence band, and would leave the gap if it moved with that edge to HSE06's. By this method, but for the move of the valence-band top to HSE06's, the last hole at a charge of +2 is bound hardly more deeply, if at all, than one that traps itself in the perfect crystal, which gains 0.15 eV with its self-interaction avoided. So it may belong or pass to the host, and that charge may not be stable. An electron that might trap itself beside it wasn't sought. This Sm has no valence electron left to give once the defect's charge is 0, so at +2 the further holes are on the host's atoms. Only the nearest neighbours are listed, so longer bonds may be left out. HSE06 often makes so wide a gap too narrow, by a few tenths of an eV or, in the widest, by over 2 eV, so levels may lie further from one edge or both than is given, and one just inside the true gap may be missed. The edges' error also passes into the formation energies of charged states, and of those with a shallow or localised carrier."]}, "run_times": {"this_property": ["Our DFT code, r²SCAN single point (10 atoms, 50 k-points): 8 s on 4 vCPUs (Intel Xeon).", "Our DFT code, HSE06 single point with band energies (10 atoms, 50 k-points, bands at 2 k-points): 43 s on 16 vCPUs (AMD EPYC).", "Our DFT code, r²SCAN single point with band energies (10 atoms, 98 k-points, bands at 4 k-points): 13 s on 4 vCPUs (Intel Xeon).", "Our DFT code, r²SCAN DFPT Γ-point phonons, permittivity and Born charges with their ground state (10 atoms, 4×4×4 k-mesh, further k-points of its own for the field's response): 39 s on 16 vCPUs (Intel Xeon).", "pydefect, finite-size charge corrections, 18 runs: 2 to 5 s each on 4 vCPUs (AMD EPYC), summing to 46 s.", "Its runs, timed or not, include those on the perfect crystal, and any on an element, but not those behind its hull of competing phases."]}}